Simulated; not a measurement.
{"material": "amorphous Sn₇₀In₂₄Ga₆ oxide", "family": "amorphous oxide semiconductors", "design": {"base": "Sn", "second": "In", "second_percent": 24, "third": "Ga", "third_percent": 6, "fourth": null, "fourth_percent": 0}, "nominal_atomic_percent": {"Ga": 2.11, "In": 8.42, "O": 64.91, "Sn": 24.56}, "method": "One cell of this glass, which learned potentials quenched from the melt and DFT then relaxed. One cell's values scatter about the glass's. Springs kept the hot anions from pairing. So fast a quench leaves more disorder than a real glass has, and the composition may really crystallise or unmix. VASP then calculated the cells in r²SCAN+rVV10 at one k-point, without spin. A cell counts as relaxed if no force is over 0.15 eV/Å. A learned potential proposes how the ions follow a strain or a field, and directions in which it slides are pinned. That can leave one cell's modulus a fifth too high. The moduli are Voigt's averages, an upper bound. Neighbours are counted within 1.32 times the cation's usual distance to its three nearest anions, and their means are over the cations. The mean bond length averages each kind of bond's median. The formation energy is from the elements' crystals and molecules, whose runs had their own cutoff and k-meshes, with no correction. The electrons' responses are plain r²SCAN's. ε∞ is from our DFT code, by perturbation theory on a 3×3×3 mesh, with the cells as VASP had relaxed them. The ions' part of κ is VASP's, with Born charges from a finite field at one k-point. The spectrum is VASP's, of independent electrons on a 3×3×3 mesh, with the empty bands raised by HSE06's shift. Tauc's line is fitted where α is 30,000 to 200,000 per cm, and no gap is given where it ends well below the cells' lowest transitions. The index is at 633 nm, from our DFT code's ε∞, with that spectrum's dispersion.", "check_against_measurements": {"summary": "Against measurements on dense films and bulk glasses of oxides and oxynitrides, this method's mean error, and its root-mean-square error in a change, were: density 1% low and 5% (45 cases); Young's modulus 18% low and 21% (29 cases); index 1% high and 3% (34 cases); dielectric constant κ 3% low and 37% (76 cases); Tauc gap 13% low and 23% (31 cases, and 1 with no value). Over amorphous materials of all sorts, they were 1% high and 2% for 50 bond lengths, and 1% high and 13% for 53 coordination numbers. No formation energy or thermal conductivity was compared. Those cases had ε∞ from VASP's finite field at one k-point, so the index and κ with our DFT code's ε∞ haven't been compared with measurements.", "properties": {"density": {"bar": "met", "least_change_taken_as_resolved": "12%"}, "Young's modulus": {"bar": "missed, with an error in a change of 21% (23% among films), against a bar of 11% and 64% for predicting no change", "least_change_taken_as_resolved": "26%"}, "refractive index": {"bar": "missed, with an error in a change of 4.1% among films, against a bar of 3.5% and 19% for predicting no change", "least_change_taken_as_resolved": "7%"}, "dielectric constant κ": {"bar": "missed, with an error in a change of 37% (45% among films), against a bar of 15% and 90% for predicting no change", "least_change_taken_as_resolved": "57%"}, "mean bond length": {"bar": "missed, with an error in a change of 2.7% among films, against a bar of 2% and 22% for predicting no change", "least_change_taken_as_resolved": "4%"}, "mean coordination number": {"bar": "missed, with an error in a change of 13% (15% among films), against a bar of 10% and 69% for predicting no change", "least_change_taken_as_resolved": "17%"}}}, "atoms_in_the_cell": {"Ga": 2, "In": 8, "O": 63, "Sn": 24}, "density_g_per_cm3": 6.612, "youngs_modulus_gpa": 121.666, "mean_coordination": 5.853, "mean_bond_length_angstrom": 2.078, "formation_energy_ev_per_atom": -1.761, "static_dielectric_constant": 16.89, "refractive_index": 2.141, "bulk_modulus_gpa": 96.775, "shear_modulus_gpa": 47.14, "electronic_dielectric_constant": 4.348, "hse06_gap_between_levels_at_gamma_ev": 2.352, "failures": [], "structure_from_the_learned_potential": {"cubic_cell_side_angstrom": 10.722, "positions_angstrom": {"Ga": [[4.491, 10.379, 2.817], [6.609, 8.253, 3.803]], "In": [[0.912, 2.326, 5.182], [9.373, 6.438, 9.909], [2.565, 10.559, 5.47], [10.574, 3.851, 8.295], [6.76, 4.051, 9.009], [4.891, 5.835, 0.807], [4.751, 10.317, 8.553], [7.895, 0.494, 9.555]], "O": [[9.771, 3.049, 4.389], [6.506, 1.462, 5.05], [8.798, 2.367, 10.245], [2.413, 1.561, 3.925], [0.37, 2.122, 7.216], [0.679, 8.841, 3.407], [7.04, 3.486, 3.014], [0.174, 5.017, 9.944], [3.872, 1.461, 9.347], [6.123, 9.534, 2.527], [8.5, 3.784, 7.826], [0.428, 10.694, 1.28], [1.015, 2.39, 9.878], [3.694, 7.331, 1.707], [6.73, 4.081, 5.832], [2.155, 3.936, 8.104], [0.461, 0.206, 5.363], [2.941, 9.688, 9.355], [6.093, 2.966, 0.106], [1.516, 5.363, 1.884], [4.733, 4.643, 2.498], [10.659, 6.272, 3.798], [1.451, 10.561, 7.703], [7.809, 7.825, 10.002], [8.509, 8.357, 3.736], [3.757, 10.371, 1.131], [1.553, 4.212, 4.492], [3.457, 9.102, 6.828], [3.713, 9.471, 4.17], [9.176, 4.807, 2.041], [9.776, 7.403, 1.112], [5.284, 8.226, 10.356], [5.77, 0.928, 7.349], [6.632, 9.417, 8.091], [7.882, 4.979, 10.527], [3.231, 1.632, 6.508], [5.205, 6.8, 7.18], [4.45, 3.645, 4.803], [10.428, 5.143, 6.526], [8.717, 1.822, 1.979], [7.935, 5.816, 4.436], [6.922, 7.09, 2.0], [5.42, 6.826, 4.266], [5.574, 5.796, 9.497], [3.107, 2.73, 1.178], [2.943, 6.081, 6.59], [8.487, 9.992, 0.61], [6.155, 9.043, 5.405], [3.413, 4.842, 10.34], [2.615, 6.929, 4.313], [0.008, 8.154, 9.227], [4.983, 1.464, 2.55], [8.108, 6.438, 7.823], [9.178, 9.372, 6.509], [1.474, 8.27, 0.824], [8.369, 0.94, 7.527], [0.507, 3.012, 1.597], [4.988, 3.766, 7.893], [2.87, 7.133, 9.149], [0.868, 7.961, 6.35], [6.032, 0.126, 10.42], [8.588, 0.17, 4.567], [10.045, 0.094, 9.48]], "Sn": [[8.397, 5.154, 6.323], [0.107, 4.328, 3.051], [10.353, 1.536, 0.518], [6.016, 4.894, 4.097], [7.216, 10.503, 6.265], [10.013, 9.385, 4.642], [1.768, 8.468, 8.101], [8.837, 6.668, 2.724], [4.166, 7.649, 5.613], [6.857, 8.854, 0.763], [2.257, 1.896, 8.284], [1.218, 6.105, 5.563], [3.631, 2.929, 3.109], [7.857, 3.453, 1.096], [10.23, 0.173, 7.417], [8.09, 1.962, 3.881], [3.71, 5.399, 8.352], [4.646, 1.506, 0.474], [3.34, 8.578, 0.179], [1.714, 4.082, 0.261], [1.722, 7.312, 2.573], [10.405, 9.178, 0.25], [6.497, 7.441, 8.543], [5.22, 2.539, 6.307]]}}, "structure_relaxed_by_dft": {"cubic_cell_side_angstrom": 10.727, "positions_angstrom": {"Ga": [[4.515, 10.398, 2.812], [6.635, 8.255, 3.831]], "In": [[0.81, 2.219, 5.094], [9.42, 6.454, 9.926], [2.641, 10.558, 5.454], [10.64, 3.861, 8.224], [6.809, 4.152, 8.998], [4.824, 5.501, 0.78], [4.83, 10.441, 8.716], [7.861, 0.481, 9.499]], "O": [[9.738, 3.032, 4.353], [6.473, 1.386, 5.052], [8.675, 2.377, 10.238], [2.414, 1.433, 3.983], [0.386, 2.108, 7.146], [0.628, 8.74, 3.376], [7.018, 3.486, 3.034], [0.215, 5.059, 9.87], [3.814, 1.546, 9.432], [6.162, 9.544, 2.534], [8.567, 3.797, 7.822], [0.375, 0.029, 1.308], [0.959, 2.408, 9.825], [3.756, 7.204, 1.577], [6.778, 4.01, 5.834], [2.175, 3.911, 7.976], [0.507, 0.113, 5.396], [3.001, 9.696, 9.34], [5.935, 3.268, 0.246], [1.442, 5.396, 1.828], [4.629, 4.645, 2.626], [10.661, 6.181, 3.857], [1.451, 10.587, 7.774], [7.826, 7.773, 10.007], [8.542, 8.331, 3.829], [3.794, 10.372, 1.117], [1.664, 4.019, 4.281], [3.403, 9.075, 6.789], [3.741, 9.404, 4.132], [9.15, 4.827, 2.046], [9.811, 7.423, 1.134], [5.364, 8.469, 10.246], [5.885, 0.994, 7.471], [6.71, 9.481, 8.123], [7.934, 5.002, 10.523], [3.356, 1.533, 6.579], [5.177, 6.845, 7.198], [4.444, 3.63, 4.903], [10.479, 5.111, 6.445], [8.65, 1.813, 1.957], [7.935, 5.793, 4.442], [6.992, 7.105, 2.059], [5.452, 6.81, 4.3], [5.536, 5.867, 9.537], [3.024, 2.812, 1.276], [2.933, 6.101, 6.563], [8.474, 9.974, 0.568], [6.161, 9.055, 5.438], [3.343, 4.742, 10.247], [2.634, 6.889, 4.267], [0.042, 8.196, 9.251], [4.895, 1.521, 2.619], [8.045, 6.405, 7.791], [9.18, 9.365, 6.564], [1.544, 8.353, 0.832], [8.423, 0.982, 7.484], [0.395, 3.023, 1.523], [5.04, 3.822, 7.903], [2.864, 7.127, 9.14], [0.816, 7.978, 6.343], [6.031, 0.391, 10.452], [8.651, 0.163, 4.586], [10.03, 0.122, 9.494]], "Sn": [[8.423, 5.128, 6.299], [0.082, 4.303, 3.018], [10.272, 1.536, 0.45], [6.0, 4.862, 4.139], [7.253, 10.506, 6.285], [10.067, 9.316, 4.723], [1.796, 8.504, 8.099], [8.888, 6.68, 2.766], [4.185, 7.671, 5.589], [6.914, 8.773, 0.804], [2.259, 1.883, 8.26], [1.223, 6.155, 5.539], [3.472, 2.983, 3.251], [7.823, 3.487, 1.108], [10.25, 0.176, 7.436], [8.045, 1.912, 3.864], [3.703, 5.402, 8.317], [4.593, 1.628, 0.556], [3.419, 8.557, 0.144], [1.65, 4.072, 0.247], [1.793, 7.306, 2.514], [10.439, 9.2, 0.286], [6.488, 7.491, 8.546], [5.257, 2.519, 6.362]]}}, "run_times": ["r²SCAN response to a field in our DFT code, 4 runs (97 atoms): 27 to 36 s each on one H100."]}